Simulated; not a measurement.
{"material": "amorphous Si₃₈Al₃₇P₂₅ oxide", "family": "silicate glasses and oxynitrides", "design": {"base": "Si", "second": "P", "second_percent": 25, "third": "Al", "third_percent": 37, "fourth": null, "fourth_percent": 0, "nitrogen": 0}, "nominal_atomic_percent": {"Al": 12.59, "O": 65.99, "P": 8.5, "Si": 12.93}, "method": "One cell of this glass, which learned potentials quenched from the melt and DFT then relaxed. One cell's values scatter about the glass's. Springs kept the hot anions from pairing. So fast a quench leaves more disorder than a real glass has, and the composition may really crystallise or unmix. VASP then calculated the cells in r²SCAN+rVV10 at one k-point, without spin. A cell counts as relaxed if no force is over 0.15 eV/Å. A learned potential proposes how the ions follow a strain or a field, and directions in which it slides are pinned. That can leave one cell's modulus a fifth too high. The moduli are Voigt's averages, an upper bound. Neighbours are counted within 1.32 times the cation's usual distance to its three nearest anions, and their means are over the cations. The mean bond length averages each kind of bond's median. The formation energy is from the elements' crystals and molecules, whose runs had their own cutoff and k-meshes, with no correction. The electrons' responses are plain r²SCAN's. The spectrum is of independent electrons on a finer mesh, with the empty bands raised by HSE06's shift. Tauc's line is fitted where α is 30,000 to 200,000 per cm, and no gap is given where it ends well below the cells' lowest transitions. The index is at 633 nm, from ε∞ in a finite field, with that spectrum's dispersion.", "check_against_measurements": {"summary": "Against measurements on dense films and bulk glasses of oxides and oxynitrides, this method's mean error, and its root-mean-square error in a change, were: density 1% low and 5% (45 cases); Young's modulus 18% low and 21% (29 cases); index 1% high and 3% (34 cases); dielectric constant κ 3% low and 37% (76 cases); Tauc gap 13% low and 23% (31 cases, and 1 with no value). Over amorphous materials of all sorts, they were 1% high and 2% for 50 bond lengths, and 1% high and 13% for 53 coordination numbers. No formation energy or thermal conductivity was compared.", "properties": {"density": {"bar": "met", "least_change_taken_as_resolved": "12%"}, "Young's modulus": {"bar": "missed, with an error in a change of 21% (23% among films), against a bar of 11% and 64% for predicting no change", "least_change_taken_as_resolved": "26%"}, "refractive index": {"bar": "missed, with an error in a change of 4.1% among films, against a bar of 3.5% and 19% for predicting no change", "least_change_taken_as_resolved": "7%"}, "dielectric constant κ": {"bar": "missed, with an error in a change of 37% (45% among films), against a bar of 15% and 90% for predicting no change", "least_change_taken_as_resolved": "57%"}, "Tauc gap": {"bar": "missed, with an error in a change of 23%, against a bar of 9% and 39% for predicting no change", "least_change_taken_as_resolved": "26%"}, "mean bond length": {"bar": "missed, with an error in a change of 2.7% among films, against a bar of 2% and 22% for predicting no change", "least_change_taken_as_resolved": "4%"}, "mean coordination number": {"bar": "missed, with an error in a change of 13% (15% among films), against a bar of 10% and 69% for predicting no change", "least_change_taken_as_resolved": "17%"}}}, "atoms_in_the_cell": {"Al": 13, "O": 68, "P": 9, "Si": 13}, "density_g_per_cm3": 2.518, "youngs_modulus_gpa": 84.771, "mean_coordination": 4.143, "mean_bond_length_angstrom": 1.662, "formation_energy_ev_per_atom": -2.874, "bulk_modulus_gpa": 57.085, "shear_modulus_gpa": 33.841, "failures": [], "structure_from_the_learned_potential": {"cubic_cell_side_angstrom": 11.113, "positions_angstrom": {"Al": [[10.566, 8.932, 3.139], [5.502, 10.418, 11.037], [8.075, 9.394, 4.965], [5.457, 2.188, 6.993], [0.076, 1.192, 6.117], [6.309, 7.006, 3.823], [1.231, 3.823, 10.113], [9.182, 3.463, 10.637], [10.198, 9.322, 6.555], [0.93, 1.577, 0.195], [1.603, 6.734, 6.259], [2.443, 9.475, 1.901], [8.979, 6.557, 3.471]], "O": [[6.409, 9.228, 5.886], [0.919, 0.028, 10.536], [2.234, 6.025, 2.598], [6.032, 3.992, 1.652], [5.96, 8.631, 3.023], [6.81, 4.736, 7.674], [9.032, 5.694, 6.874], [4.358, 0.429, 10.464], [1.927, 4.855, 6.331], [3.427, 10.866, 1.623], [8.852, 0.547, 8.696], [5.536, 3.608, 5.906], [10.92, 2.915, 10.785], [7.935, 7.68, 4.396], [4.667, 2.039, 2.272], [4.716, 2.507, 8.543], [10.431, 7.232, 2.925], [8.037, 6.558, 9.074], [1.641, 5.092, 0.064], [4.825, 7.91, 7.153], [8.103, 2.069, 10.585], [9.06, 4.126, 9.036], [11.053, 6.391, 5.67], [1.661, 9.357, 8.973], [6.31, 6.245, 0.253], [2.008, 8.992, 0.265], [10.832, 9.004, 10.51], [4.742, 2.855, 10.944], [0.847, 1.408, 1.883], [4.748, 6.642, 9.3], [1.302, 2.364, 6.682], [9.492, 8.47, 7.936], [7.448, 6.025, 2.613], [2.296, 2.38, 10.349], [10.703, 4.002, 6.273], [8.384, 8.654, 10.468], [0.778, 8.386, 6.709], [7.01, 1.437, 7.038], [3.221, 8.392, 2.877], [9.567, 9.418, 1.771], [0.247, 10.726, 7.049], [9.243, 11.084, 11.017], [6.899, 11.01, 10.067], [3.522, 4.088, 1.618], [9.294, 5.089, 4.476], [2.705, 7.078, 5.033], [4.74, 6.333, 3.484], [9.616, 1.704, 6.535], [8.618, 10.405, 6.437], [0.893, 4.139, 8.446], [7.533, 10.467, 3.685], [4.383, 1.088, 6.184], [9.941, 9.257, 4.788], [4.531, 5.473, 7.13], [6.391, 5.995, 5.493], [5.181, 8.696, 10.879], [2.965, 0.742, 8.48], [3.745, 6.545, 0.537], [0.955, 10.036, 2.832], [6.878, 8.729, 8.334], [2.649, 6.9, 7.845], [8.422, 4.568, 0.635], [5.067, 10.272, 7.827], [2.814, 10.069, 6.626], [2.651, 0.912, 3.74], [5.117, 10.958, 3.633], [0.157, 0.875, 4.442], [6.321, 10.596, 1.49]], "P": [[4.742, 3.223, 1.273], [1.107, 9.657, 10.375], [4.129, 6.745, 7.926], [5.887, 4.966, 6.433], [10.026, 5.313, 5.768], [8.194, 0.647, 10.084], [5.865, 9.106, 7.262], [6.253, 10.112, 2.934], [1.04, 3.829, 6.958]], "Si": [[2.718, 5.474, 1.181], [9.466, 9.49, 0.217], [8.313, 8.133, 8.932], [1.473, 9.672, 7.376], [3.825, 1.717, 9.668], [1.119, 0.587, 3.23], [3.77, 0.115, 7.251], [7.091, 5.207, 1.233], [8.276, 5.218, 8.238], [3.955, 0.658, 2.826], [8.443, 0.799, 7.09], [5.03, 7.125, 10.908], [3.251, 6.945, 3.543]]}}, "structure_relaxed_by_dft": {"cubic_cell_side_angstrom": 11.115, "positions_angstrom": {"Al": [[10.566, 8.937, 3.143], [5.498, 10.418, 11.033], [8.078, 9.391, 4.966], [5.456, 2.194, 6.997], [0.073, 1.196, 6.124], [6.316, 7.0, 3.822], [1.224, 3.823, 10.111], [9.181, 3.455, 10.63], [10.205, 9.325, 6.556], [0.933, 1.582, 0.191], [1.607, 6.739, 6.271], [2.436, 9.472, 1.904], [8.984, 6.56, 3.462]], "O": [[6.422, 9.215, 5.89], [0.924, 0.035, 10.538], [2.233, 6.015, 2.613], [6.032, 3.989, 1.648], [5.96, 8.623, 3.028], [6.8, 4.752, 7.676], [9.021, 5.679, 6.862], [4.35, 0.43, 10.477], [1.931, 4.859, 6.337], [3.421, 10.862, 1.628], [8.845, 0.53, 8.7], [5.54, 3.616, 5.914], [10.917, 2.91, 10.782], [7.942, 7.678, 4.393], [4.672, 2.037, 2.273], [4.705, 2.523, 8.542], [10.442, 7.236, 2.926], [8.052, 6.554, 9.074], [1.64, 5.084, 0.069], [4.821, 7.92, 7.168], [8.098, 2.067, 10.572], [9.061, 4.112, 9.025], [11.054, 6.4, 5.704], [1.655, 9.368, 8.978], [6.309, 6.246, 0.251], [1.992, 8.999, 0.272], [10.826, 9.025, 10.5], [4.742, 2.847, 10.955], [0.853, 1.406, 1.879], [4.747, 6.636, 9.297], [1.303, 2.37, 6.669], [9.492, 8.479, 7.932], [7.453, 6.025, 2.611], [2.296, 2.381, 10.344], [10.712, 4.01, 6.265], [8.378, 8.661, 10.466], [0.783, 8.391, 6.716], [7.008, 1.445, 7.047], [3.216, 8.384, 2.874], [9.573, 9.418, 1.772], [0.251, 10.735, 7.049], [9.226, 11.087, 11.022], [6.89, 11.016, 10.066], [3.528, 4.087, 1.621], [9.315, 5.1, 4.47], [2.718, 7.079, 5.047], [4.745, 6.329, 3.487], [9.617, 1.708, 6.549], [8.619, 10.412, 6.431], [0.895, 4.125, 8.441], [7.53, 10.457, 3.682], [4.388, 1.092, 6.18], [9.944, 9.255, 4.79], [4.533, 5.486, 7.126], [6.388, 5.998, 5.494], [5.179, 8.698, 10.864], [2.973, 0.74, 8.48], [3.742, 6.545, 0.537], [0.954, 10.039, 2.839], [6.872, 8.717, 8.337], [2.65, 6.905, 7.854], [8.42, 4.569, 0.62], [5.083, 10.277, 7.814], [2.82, 10.068, 6.622], [2.653, 0.912, 3.746], [5.12, 10.948, 3.624], [0.158, 0.878, 4.451], [6.318, 10.577, 1.487]], "P": [[4.743, 3.221, 1.278], [1.103, 9.669, 10.377], [4.127, 6.749, 7.926], [5.883, 4.974, 6.435], [10.032, 5.322, 5.769], [8.185, 0.643, 10.084], [5.87, 9.101, 7.262], [6.254, 10.101, 2.93], [1.042, 3.832, 6.953]], "Si": [[2.718, 5.473, 1.187], [9.461, 9.492, 0.217], [8.314, 8.132, 8.93], [1.477, 9.679, 7.378], [3.825, 1.718, 9.673], [1.118, 0.59, 3.233], [3.779, 0.112, 7.247], [7.091, 5.206, 1.228], [8.277, 5.213, 8.235], [3.956, 0.657, 2.827], [8.441, 0.8, 7.094], [5.027, 7.125, 10.903], [3.254, 6.94, 3.552]]}}, "run_times": ["melt and quench on the learned potential PET-MAD-S 1.6 (with VASP's single points, to correct its pressure), 6 runs (97 to 103 atoms): 3,075 to 7,934 s each on 4 vCPUs (AMD EPYC, Intel Xeon).", "r²SCAN+rVV10 relaxation in VASP, 6 runs (97 to 103 atoms): 216 to 667 s each on 16 vCPUs (AMD EPYC, Intel Xeon).", "r²SCAN response to a field in VASP, 4 runs (97 to 103 atoms): 1,053 to 1,901 s each on 16 vCPUs (AMD EPYC, Intel Xeon).", "r²SCAN response to a field in VASP (again, by damped steps, as the Born charges had missed their sum rule), 2 runs (97 to 103 atoms): 2,292 to 2,867 s each on 16 vCPUs (AMD EPYC).", "r²SCAN+rVV10 force constants in VASP, 4 runs (97 to 103 atoms): 536 to 964 s each on 16 vCPUs (AMD EPYC, Intel Xeon).", "r²SCAN+rVV10 elastic constants in VASP, 6 runs (97 to 103 atoms): 563 to 1,062 s each on 16 vCPUs (AMD EPYC, Intel Xeon).", "HSE06 levels in VASP, 4 runs (97 to 103 atoms): 108 to 225 s each on 16 vCPUs (AMD EPYC, Intel Xeon).", "r²SCAN optical spectrum in VASP, 4 runs (97 to 103 atoms): 337 to 659 s each on 16 vCPUs (AMD EPYC)."]}